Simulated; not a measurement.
{"formula": "WO2", "space_group": "P2_1/c", "property": "band gap and magnetic moments under pressure", "method": {"name": "r²SCAN+U (U = 3 eV on W), from cells of slightly less and more volume with the shape and atoms relaxed, at 0 K", "program": "dft", "known_error": "In our tests of r²SCAN on nine mostly stiff crystals without moments, the gap's dE/d ln V was on average 1.0 eV from the measured one and its dE/dP 7 meV per GPa, though a soft crystal's error per GPa can be many times that, and those tests say nothing of a magnet's slopes."}, "notes": ["The slopes leave out spin–orbit coupling, which can change them.", "The remaining notes are on the crystal's structure and ground state.", "A real form can lie above another if it is made at high pressure or temperature. DFT can also misrank two forms, as r²SCAN puts rutile above anatase, and hcp Co above bcc.", "The gap in r²SCAN+U may be too narrow, but a U on Mo or W can also open a gap in a crystal that is really a metal.", "The magnetic orders were compared without spin–orbit coupling, which is strong on W, and can change which is lowest.", "r²SCAN+U can choose the wrong magnetic order, or give one to a crystal that really has none.", "A U can give moments to a compound with one d electron that really has none, as it does the metal SrVO₃, and VO₂, whose ions really pair."], "caution": "Some of these results are doubtful; see the notes after them.", "structure": {"cell": {"a": 5.747, "b": 4.896, "c": 5.686, "beta": 121.09}, "sites": [["W", "4e", 0.2359, 0.0082, 0.0148], ["O", "4e", 0.1076, 0.7168, 0.7311], ["O", "4e", 0.3938, 0.1987, 0.8015]], "relaxed_in": "r²SCAN+U (U = 3 eV on W)", "starting_structure": "a calculated one from the Open Quantum Materials Database"}, "values": {"gap_slope_with_pressure_meV_per_GPa": -4.5, "gap_slope_with_log_volume_eV": 1.04, "least_direct_gap_slope_with_log_volume_eV": 0.86, "log_moment_slope_with_log_volume": 4.15, "hydrostatic_bulk_modulus_GPa": 231}, "ground_state": {"method": "r²SCAN+U", "program": "dft", "energy_above_hull_meV_per_atom": 10, "band_gap_eV": 0.8, "band_gap_with_spin_orbit_eV": 0.76, "magnetic_order": "antiferromagnetic", "kind_of_order_is_decided_in_this_method": false}, "notes_on_the_results": {"notes": ["With 2% less and more volume (steps of 0.02 in ln V), and the shape and atoms relaxed, in the same magnetic order, the pressure changes by +5.00 and −4.24 GPa, which is a bulk modulus of 231 GPa. Each 1% of volume changes a by 0.63%, b by 0.12% and c by 0.30%, and the angles too.", "The r²SCAN+U gap changes by −23 meV when squeezed and by +19 meV when stretched, so dE/d ln V is 1.04 eV and dE/dP is −4.5 meV per GPa.", "The least direct gap changes by −19 meV when squeezed and by +15 meV when stretched, so its dE/d ln V is 0.86 eV and its dE/dP is −3.7 meV per GPa.", "The integral of the spin density's size, which is 0.47 μB per atom, changes by −8.24% when squeezed and by +8.35% when stretched, so d ln m/d ln V is 4.15.", "A slope of under 1 eV in the volume is within the method's error, so even its sign is unsure.", "The remaining notes are on the crystal's structure and ground state.", "The crystal lies 10 meV per atom above another structure of this formula, one from the Materials Project in space group P4_2/mnm.", "One compound that might be among its lowest competing phases, W₈O₂₁ (from the Materials Project, space group Pbam, with 116 atoms in its primitive cell), went uncalculated, so the energy above the hull may be too low.", "The lowest calculated mixture of competing phases rests on the fitted energy of W, with which that metal's compounds are usually off by 0.1 eV for each of its atoms, and seldom by over 0.3. Alloys and other metal-rich compounds of W are left out in r²SCAN+U, and one of them might lower the mixture.", "The magnetic order is undecided, since a last start reached a state below the one that is given, and no other orders were tried there.", "Relaxed from the opposed order's symmetrised structure, with the net moment held at 8 μB in the primitive cell, the crystal reaches a state with parallel spins that lies 29 meV per W below the state that is given.", "A U works against bonds between atoms of Mo or W, and favours moments in their place: in our tests with r²SCAN, it removed the pairs of MoO₂'s measured structure, and took the real La₂Mo₂O₇ from 9 to 67 meV per atom above the hull. This crystal has such bonds, so its energy above the hull is probably too high. Here such atoms have moments and lie near enough to bond, so those moments, the structure and any gap may be false."]}, "run_times": {"this_property": ["r²SCAN+U relaxation in a fixed cell, 9 runs (24 atoms, 144 k-points, spin-polarised): from 26 s (3 steps) to 52 s (6 steps) on 16 vCPUs (AMD EPYC), summing to 6.4 min.", "r²SCAN+U single point with band energies, 3 runs (24 atoms, 144 k-points, bands at 45 k-points, spin-polarised): 22 to 28 s each on 16 vCPUs (AMD EPYC), summing to 73 s.", "Together these used 2.0 vCPU-hours."]}}